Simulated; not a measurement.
{"formula": "Ca3PdSb2", "space_group": "Pnma", "property": "refractive index and optical absorption", "method": {"name": "r²SCAN+rVV10 by independent particles, moved to HSE06's gap, without excitons, local fields, phonons or spin–orbit coupling", "program": "dft", "known_error": "In our tests on 54 crystals with direct gaps over 1.2 eV, it missed the refractive index measured below the gap by 3% on average, while Abbe numbers were about a quarter too high, and absorption near the edge was often only half the measured."}, "notes": ["If p, d or f levels of Sb form a band edge, spin–orbit coupling mixes them, which can brighten a weak or forbidden transition, though not one that parity forbids, and can shrink the spread between polarisations.", "The onsets share the error of HSE06's gap. In our tests on nine compounds of Pd, Pt or Ir without moments, none an oxide, fluoride or chloride, HSE06 missed the measured gap by 0.3 eV on average, either way.", "Coordinates of k are in the reciprocal axes of the conventional cell.", "The remaining notes are on the crystal's structure and ground state.", "Without spin–orbit coupling, a narrow gap in r²SCAN+rVV10 of a compound of Sb, Te, Hg or Tl can be too wide as well as too narrow."], "caution": "The crystal's structure or ground state is in some doubt; see the notes after the results.", "structure": {"cell": {"a": 12.249, "b": 4.56, "c": 11.783}, "sites": [["Ca", "4c", 0.0517, 0.25, 0.1229], ["Ca", "4c", 0.2287, 0.25, 0.799], ["Ca", "4c", 0.3805, 0.25, 0.0512], ["Pd", "4c", 0.1238, 0.25, 0.3669], ["Sb", "4c", 0.3071, 0.25, 0.4982], ["Sb", "4c", 0.492, 0.25, 0.8082]], "relaxed_in": "r²SCAN+rVV10", "starting_structure": "a calculated one from the Alexandria database"}, "values": {"refractive_index_at_long_wavelengths": 3.5, "electronic_permittivity": 12.3, "refractive_index_at_589_nm": 3.75, "refractive_index_at_589_nm_by_polarisation": {"along a": 3.77, "along b": 3.99, "along c": 3.49}, "birefringence_at_long_wavelengths": 0.104, "birefringence_at_589_nm": 0.499, "abbe_number": null, "onset_of_direct_absorption_at_1_per_μm_eV": 0.85, "onset_above_band_gap_eV": 0.23, "onset_of_direct_absorption_at_10_per_μm_eV": 1.57, "direct_absorption_at_589_nm_per_μm": 24, "efficiency_of_an_ideal_solar_cell_0.5_μm_thick_by_direct_absorption_percent": 16.6}, "ground_state": {"method": "r²SCAN+rVV10", "program": "dft", "energy_above_hull_meV_per_atom": 0, "magnetic_order": "none"}, "notes_on_the_results": {"notes": ["Every transition is moved up by 0.29 eV, which makes the least direct gap 0.68 eV, as in HSE06. The band gap in HSE06 is 0.61 eV, and without phonons nothing is absorbed between the two.", "The transition across r²SCAN+rVV10's least direct gap, at a point near k = (0.33, 0, 0), is forbidden or nearly so: its Kane energy 2|p|²/m is under 0.01 eV. The first transition at that point whose mean Kane energy is 1 eV or more lies 0.79 eV higher.", "Some polarisation reaches 1 per μm at 0.78 eV, and at 1.21 eV all of them do, a spread of 0.43 eV. By axis, it is first reached at 1.17 eV along a, 0.78 eV along b and 1.21 eV along c.", "Up to 8 eV, the mean ε₂, smoothed by 0.1 eV, has a peak of 16 at 2.7 eV.", "Light of 589 nm lies above the direct gap, so the index there is the real part of a complex one, which we haven't tested and which can change fast with the wavelength. The mean index doesn't rise from 656 nm to 486, where it is 4.06 and 3.79, so it has no Abbe number.", "Sunlight (AM1.5G) offers 61.7 mA/cm² above the band gap of 0.61 eV, of which a film 500 nm thick on a mirror, with no reflection at its front, absorbs 53.0 by direct transitions. With only the radiative loss of a perfect absorber with that gap, a film's efficiency would be 16.6%.", "The remaining notes are on the crystal's structure and ground state.", "The ground state's band edges weren't searched for again with spin–orbit coupling, so its gap with that may be too wide."]}, "run_times": {"this_property": ["HSE06 single point with band energies (24 atoms, 20 k-points, bands at 8 k-points): 59 s on 32 vCPUs (Intel Xeon).", "r²SCAN+rVV10 single point with independent-particle optics (24 atoms, 72 k-points, 353 bands, k·p interpolation between the k-points): 65 s on 16 vCPUs (AMD EPYC).", "r²SCAN+rVV10 single point with independent-particle optics (24 atoms, 72 k-points, 1 k-point for the optics, 111 empty bands): 28 s on 16 vCPUs (AMD EPYC).", "Together these used 56 vCPU-minutes."]}}